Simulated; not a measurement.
{"formula": "NiPt2O6", "space_group": "P-31m", "property": "optical response and colour of a metal", "method": {"name": "r²SCAN+U (U = 2.4 eV on Ni)", "program": "dft", "known_error": "In our tests on 21 metals, its reflectance near 633 nm missed the measured one by 4 percentage points in the median, but by 19 to 28 in copper, TiN and AuAl₂, and in an earlier test by 38 in VN."}, "notes": ["The spectrum is that of independent particles, without local fields or spin–orbit coupling. The free electrons' damping isn't calculated, but taken as 0.1 eV. The transitions between bands are smeared by 0.1 eV, and their lifetimes, which would smooth peaks and dips, are left out.", "A reflectance is a flat surface's at normal incidence, and the colour is that of its mirror reflection in daylight. They and ε are means over polarisations. The film is free-standing and has that mean ε, and the sunlight is AM1.5G. The sphere is far smaller than the wavelength, and a value for a range is a mean over photon energy. The dip is the lowest clear local minimum from 390 to 750 nm, and its place is only rough.", "These are the figures of the magnetic order that is given, and can change much with that order. The plasma energy and colour can be far off if the moments are false.", "The lowest plasmon is taken as the first energy at which ε₁ rises through zero with an ε₂ under 2, or under 5 if that zero is sharp. The strongest peak of energy loss can lie far higher.", "The remaining notes are on the crystal's structure and ground state.", "r²SCAN+U can choose the wrong magnetic order, or give one to a crystal that really has none."], "caution": "The crystal's structure or ground state is in some doubt; see the notes after the results.", "values": {"unscreened_plasma_energy_of_free_electrons_eV": 1.32, "least_unscreened_plasma_energy_over_polarisations_eV": 1.11, "polarisation_of_plasmon_and_onset": "along c", "lowest_plasmon_eV": 1.41, "interband_onset_eV": null, "width_of_clear_window_above_plasmon_eV": 0.0, "reflectance_percent": {"450 nm": 27, "550 nm": 22, "633 nm": 19, "650 nm": 21}, "permittivity_at_633_nm": {"ε1": 5.0, "ε2": 3.1}, "dip_in_reflectance": {"wavelength_nm": 610, "reflectance_percent": 18}, "interband_ε2": {"0.5 eV": 19, "0.75 eV": 19, "1 eV": 7.9, "1.25 eV": 1.6, "1.5 eV": 1.1, "2 eV": 2.6, "3 eV": 5.8, "5 eV": 8.7}, "colour_CIELAB": {"L*": 54, "a*": -3, "b*": -9, "C*": 9}, "sunlight_absorbed_by_an_opaque_piece_percent": 72, "daylight_through_a_10_nm_film_percent": 73, "width_of_hyperbolic_range_eV": 0.09, "absorption_of_a_small_sphere_in_water_um2_per_um3": {"400 to 700 nm": 6.8, "700 to 1350 nm": 10}, "mean_interband_ε2_from_800_to_2500_nm": 9.0}, "structure": {"cell": {"a": 5.139, "c": 4.208}, "sites": [["Ni", "1a", 0, 0, 0], ["Pt", "2d", "1/3", "2/3", 0.5], ["O", "6k", 0.346, 0, 0.2518]], "relaxed_in": "r²SCAN+U (U = 2.4 eV on Ni)", "starting_structure": "a calculated one from the Alexandria database"}, "ground_state": {"method": "r²SCAN+U", "program": "dft", "energy_above_hull_meV_per_atom": 77, "magnetic_order": "ferromagnetic"}, "notes_on_the_results": {"notes": ["The free electrons' plasma energy is 1.32 eV (1.1 across c and 1.7 along c). The plasmon is given for light polarised along c, where the crystal conducts best. That polarisation's ε₁ first rises through zero at 0.51 eV, but with an ε₂ of 24 that is too damped to count as a plasmon. The lowest zero that is sharp, or has little loss, is the plasmon at 1.41 eV. By axis, the lowest plasmons are: none under 8 eV (a zero at 0.21 eV is too damped) across c and 1.41 eV (a zero at 0.51 eV is too damped) along c.", "Up to 8 eV, the mean ε₂ of the transitions between bands has local peaks of 4.3 at 1.8 eV, 6.0 at 3.1 eV and 10 at 5.2 eV. For light polarised along c, the ε₂ of the transitions between bands is already over 1 at 0.3 eV, the lowest energy that is looked at, so no onset is given. But it falls under 1 higher up. Counting only energies below 5 eV, it stays there longest from 1.67 eV, and that stretch ends at 2.29 eV. It is over 1 at the plasmon, so no clear window, in which it would stay under 1, opens there.", "At 633 nm, by axis, ε is 5.5 + 4.4i across c and 3.9 + 0.43i along c. Depending on the polarisation, it reflects 23% across c and 11% along c, a contrast of 12 points.", "Between 0.5 and 5 eV, a small sphere of it in water absorbs with its most prominent peak at 1.22 eV, where its cross-section for each volume is 24 μm² per μm³ and ε is −3.3 + 2.1i for the polarisation that absorbs most. The sphere's plasmon needs ε₁ near −3.5 and a small ε₂.", "From 1.20 eV to 1.29 eV the crystal is hyperbolic: ε₁ is negative for one polarisation and positive for another, and in both larger in size than ε₂. The loss matters least at 1.23 eV, where ε is 2.7 + 1.7i across c and −3.1 + 2.1i along c. Its lower end is set by the positive ε₁, and just beyond it ε is 1.8 + 2.1i across c. Its upper end is set by the negative ε₁, and just beyond it ε is −1.6 + 1.7i along c.", "The remaining notes are on the crystal's structure and ground state.", "The Ni ions lie on a symmetry axis and, by a rough count from the net moment, may have their d level partly filled. Uniform strains that split it led to no clearly lower state, but no run started from a Jahn–Teller distortion that alternates from ion to ion. So r²SCAN+U could have missed a gap that needs such a distortion, or an order of the orbitals or charges.", "The crystal comes out as a metal with its U, which suits insulators: a U favours moments, and an order of charges or orbitals that would open a gap can be missed.", "Spin–orbit coupling takes the ground state's density of states at the Fermi level from 0.32 to 0.40 per eV per atom."]}, "run_times": {"this_property": ["r²SCAN+U single point with independent-particle optics (9 atoms, 1,200 k-points, 48 empty bands, spin-polarised): 10 min on 16 vCPUs (AMD EPYC)."]}}